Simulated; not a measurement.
{"formula": "BaPd", "space_group": "Cmcm", "property": "vacancy", "of": {"defect": "Pd vacancy", "charge": 0}, "method": {"name": "r²SCAN supercell, relaxed in a fixed cell", "program": "dft", "known_error": "In 25 pure metals the vacancy's energy was 0.3 eV from the measured one on average and up to 1.1 eV off; no alloy or metallic compound was checked, and of magnetic compounds only two oxides, whose O vacancies were 0.3 and 0.9 eV too high."}, "notes": ["It is in a supercell of 48 atoms that repeats every 11.8 Å.", "In the compound the chemical potential of Pd is at most its element's, and wherever it is lower, the vacancy costs less by as much.", "The remaining notes are on the crystal's structure and ground state.", "A real form can lie above another if it is made at high pressure or temperature. DFT can also misrank two forms, as r²SCAN puts rutile above anatase, and hcp Co above bcc."], "caution": "Some of these results are doubtful; see the notes after them.", "values": {"formation_energy_with_its_atom_put_in_its_element_eV": 1.06, "the_same_with_no_atom_moved_eV": 1.16, "element_as": "fcc Pd (space group Fm-3m, ferromagnetic in r²SCAN, unlike the real metal; the moments lower that metal by about 10 meV per Pd atom)", "change_of_net_moment_muB": null}, "structure": {"cell": {"a": 4.426, "b": 11.829, "c": 4.679}, "sites": [["Ba", "4c", 0, 0.1376, 0.25], ["Pd", "4c", 0, 0.431, 0.25]], "relaxed_in": "r²SCAN", "starting_structure": "a calculated one from the Materials Project"}, "ground_state": {"method": "r²SCAN", "program": "dft", "energy_above_hull_meV_per_atom": 9, "magnetic_order": "none"}, "notes_on_the_results": {"notes": ["Relaxing moves the nearest atoms: 2 Pd by 0.11 Å outwards; 6 Ba by between 0.06 Å inwards and 0.07 Å outwards.", "A learned potential (PET-OMat) gave DFT its first guess, and found no other low minimum by pushing the atoms around this vacancy.", "It came out with a moment of 0.4 μB, which isn't settled, since r²SCAN gives false moments to some non-magnetic metals.", "The remaining notes are on the crystal's structure and ground state.", "The crystal lies 9 meV per atom above another structure of this formula, one from the Materials Project in space group P6_3/mmc."]}, "run_times": {"this_property": ["The learned potential PET-OMat, relaxations of a supercell with a vacancy (47 atoms, 1 defect position): 26 s on 16 vCPUs (AMD EPYC).", "r²SCAN relaxation in a fixed cell, 3 runs (16 k-points): from 29 s (47 atoms, 4 steps) to 53 s (47 atoms, spin-polarised, 2 steps) on 16 vCPUs (AMD EPYC), summing to 1.9 min.", "r²SCAN single point, 4 runs (47 atoms, spin-polarised): from 49 s (16 k-points) to 6.4 min (5×5×5 k-mesh) on 16 vCPUs (AMD EPYC), summing to 9.2 min.", "r²SCAN single point, 2 runs (4 atoms): 9 s (192 k-points) and 28 s (1,500 k-points) on 4 vCPUs (AMD EPYC).", "Together these used 3.1 vCPU-hours.", "Its runs, timed or not, include those on the perfect crystal, but not any shared ones behind its element's energy."]}}